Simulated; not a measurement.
{"formula": "MgGeN2", "space_group": "Pna2_1", "property": "point defect", "of": {"defect": "interstitial N"}, "method": {"name": "r²SCAN supercell at one k-point, searched from several starting structures in PBEsol, relaxed in VASP, given its energies by single points in our DFT code, corrected for its size, and set against HSE06's band edges", "program": "VASP 6.6.1 for the supercells' structures, with our DFT code for their energies, our DFT code for the band edges and the permittivity, and pydefect 0.10.1 for the correction", "known_error": "This sort of defect wasn't checked systematically, but donors' levels deeper than 0.1 eV were 0.4 eV from measured ones on average, and anion vacancies' 0.6 eV; formation energies were 0.5 eV off for Schottky and Frenkel pairs, nearly all in halides, and a like calculation of neutral oxygen vacancies was 0.8 eV off. All those tests but the oxygen vacancies' had VASP's energies for the supercells, and not our DFT code's. The cells weren't relaxed again in our DFT code, which would usually change the energies only slightly. A capture's relaxation and emission peak are more sensitive to that."}, "notes": ["Charges from +3 to −3 were calculated, in a supercell of 64 atoms whose images lie 10.0 Å apart. There, at one mean-value k-point, away from Γ, VASP relaxed 24 defect structures with PBEsol, and then, with r²SCAN, the best at each charge that the defect held. A relaxation stops, often at its first step in the second functional, once it is predicted to gain under 4 meV more in the first or 8 meV in the second, and that gain is counted. One that runs out of steps may have up to 50 meV left. The size correction (after Kumagai and Oba) uses a static permittivity of 8.0 to 9.4 by axis.", "N₂ is taken as no richer than at 1000 K and 1 bar, and all else is at 0 K.", "The remaining notes are on the crystal's structure and ground state.", "The gap in r²SCAN is typically 20 to 30% too narrow, by our tests."], "caution": "Some of these results are doubtful; see the notes after them.", "values": {"host_band_gap_eV": 4.14, "stable_charges": [3, 2, 1, 0, -1], "transition_levels": [{"charges": "+3/+2", "above_valence_band_eV": 0.12, "below_conduction_band_eV": 4.02}, {"charges": "+2/+1", "above_valence_band_eV": 1.0, "below_conduction_band_eV": 3.14}, {"charges": "+1/0", "above_valence_band_eV": 1.57, "below_conduction_band_eV": 2.57}, {"charges": "0/-1", "above_valence_band_eV": 2.78, "below_conduction_band_eV": 1.36}], "formation_energy_with_fermi_level_at_valence_band_top_eV": {"+3": 2.33, "+2": 2.45, "+1": 3.45, "0": 5.02, "-1": 7.8}, "formation_energy_with_fermi_level_in_mid_gap_eV": 5.02, "growth_for_these_energies": {"favours_the_defect": "most", "chemical_potentials_from_elements_at_0_K_eV": {"N": -1.03}, "in_equilibrium_with": ["N₂ gas at 1000 K and 1 bar"]}, "opposite_growth": {"chemical_potentials_from_elements_at_0_K_eV": {"N": -1.05}, "in_equilibrium_with": ["elemental Ge", "solid Mg₃N₂ from the Materials Project"], "adds_to_formation_energy_eV": 0.02}, "unpaired_electrons": {"+3": 0, "+2": 1, "+1": 0, "0": 1, "-1": 0}, "capture_of_a_carrier": {"charge_before": 1, "captures": "electron", "zero_phonon_line_eV": 2.57, "relaxation_energy_eV": 0.86, "mean_phonon_energy_meV": 121, "huang_rhys_factor": 7.1, "classical_barrier_to_nonradiative_capture_eV": 0.86, "emission_peak_if_radiative_eV": 1.72, "emission_width_at_300_K_eV": 0.76}}, "structure": {"cell": {"a": 5.497, "b": 6.606, "c": 5.171}, "sites": [["Mg", "4a", 0.0849, 0.1234, 0], ["Ge", "4a", 0.0736, 0.6258, 0.0078], ["N", "4a", 0.0598, 0.6066, 0.3673], ["N", "4a", 0.1006, 0.1439, 0.406]], "relaxed_in": "r²SCAN", "starting_structure": "a calculated one from the Materials Project"}, "ground_state": {"method": "r²SCAN", "program": "our DFT code", "energy_above_hull_meV_per_atom": 0, "magnetic_order": "none"}, "notes_on_the_results": {"notes": ["Aligned by the mean electrostatic potential, HSE06's valence-band top lies 0.58 eV below r²SCAN's, and its conduction-band bottom 0.18 eV above r²SCAN's, whose gap is 3.38 eV with the supercell's settings. Unless it is said below, a deep level stays put while those edges move, so its depth changes by that edge's shift.", "The formation energies and levels are from single points in our DFT code with r²SCAN, at the same k-point, on the structures that VASP relaxed: the perfect cell's and the defect's at charges of +3, +2, +1, 0, −1, −2 and −3. The elements' energies are our DFT code's too, as the chemical potentials are. The structures, the spins, the orbitals that decide which states count and the relaxation that follows a capture are VASP's. So are r²SCAN's own gap and band edges above.", "At a charge of −1, it has 1 N at 1.50 Å and 1 Ge at 1.80 Å. At a charge of 0, with one unpaired electron and 84% of the atoms' spin on two N, it has 1 N at 1.36 Å, and one N atom has moved 0.8 Å away from it. At a charge of +1, it has 1 N at 1.25 Å, and one N atom has moved 0.8 Å away from it. At a charge of +2, with one unpaired electron and 54% of the atoms' spin on one N, it has 1 N at 1.19 Å. At a charge of +3, it has 1 N at 1.15 Å.", "From its element at 0 K, whatever else that would form, it costs 1.03 eV less.", "At a charge of +1 the defect can capture an electron from the conduction-band bottom, which frees 2.57 eV. The atoms then move, by 1.6 amu^½ Å in mass-weighted distance, and give 0.86 eV to phonons, so the emission peaks at 1.72 eV. Of that relaxation, 0.22 eV is the correction for the cell's size, mostly for the ions' polarisation beyond it. The motion and its forces are only those within the cell. By the forces that set off that motion, the phonons' mean energy is 121 meV, and so the Huang–Rhys factor is 7.1. That makes the band 0.76 eV wide at half its height in the cold, and 0.76 eV at 300 K. The two states' parabolas cross 0.86 eV up, which is the classical barrier to capture without light. Any error in HSE06's gap passes into these energies. Stiff modes rule the phonons' mean energy, so the Huang–Rhys factor is a lower bound. In our tests in GaN, this method's emission peaks were 0.15 to 0.9 eV too low.", "That near the valence-band top, and at so high a charge, (+3/+2) may not lie in the gap at all, given the error of the correction for the cell's size.", "With the Fermi level at the valence-band top, the formation energy is 13.41 eV at a charge of −2 and 17.46 eV at −3. By these runs those charges are never stable, and in a larger cell the defect may not keep them.", "The size correction reaches 2.3 eV, so the energy at a charge of +3 is less sure. The level (+3/+2) lies inside r²SCAN's own valence band, and would leave the gap if it moved with that edge to HSE06's. Each charge's spin was chosen in PBEsol, at a k-point that splits degenerate levels, so a higher one may be the true one. Only its likeliest places were calculated, so a lower one may have been missed. Only the nearest neighbours are listed, so longer bonds may be left out. HSE06 often makes so wide a gap too narrow, by a few tenths of an eV or, in the widest, by over 2 eV, so levels may lie further from one edge or both than is given, and one just inside the true gap may be missed. The edges' error also passes into the formation energies of charged states, and of those with a shallow or localised carrier.", "The remaining notes are on the crystal's structure and ground state.", "An estimate puts this formula's other structure higher. It rests on a stored DFT result in our DFT code's r²SCAN+rVV10, shifted by a fit to the scale of our DFT code's r²SCAN. Only the shift depends on a structure that a learned potential relaxed."]}, "run_times": {"this_property": ["Our DFT code, r²SCAN single point, 9 runs: from 14 s (65 atoms, 1 k-point, charged cell) to 45 s (65 atoms, 1 k-point, spin-polarised, charged cell) on 4 vCPUs, summing to 3.5 min.", "Our DFT code, HSE06 single point with band energies (16 atoms, 36 k-points, bands at 1 k-point): 32 s on 16 vCPUs (Intel Xeon).", "Our DFT code, r²SCAN single point with band energies (16 atoms, 108 k-points, bands at 4 k-points): 24 s on 4 vCPUs (AMD EPYC).", "Our DFT code, r²SCAN DFPT Γ-point phonons, permittivity and Born charges with their ground state (16 atoms, 54 k-points, 54-point k-mesh for the density and further k-points of its own for the field's response): 37 s on 16 vCPUs (AMD EPYC).", "pydefect, finite-size charge corrections, 29 runs: 2 to 3 s each on 4 vCPUs (Intel Xeon), summing to 63 s.", "Its runs, timed or not, include those on the perfect crystal, and any on an element, but not those behind its hull of competing phases."]}}